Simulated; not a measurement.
{"material": "amorphous Al₅₇Si₄₃ oxynitride with 49% N", "nominal_atomic_percent": {"Al": 23.97, "N": 28.39, "O": 29.55, "Si": 18.09}, "how_its_cells_were_made": "The learned potential PET-MAD-S 1.6 cooled 6 melts of about 101 atoms (starting temperature 4000 to 4400 K) at 87 to 97 K/ps, with its pressure corrected to DFT's, to 45% of their starting temperature, and then to 300 K in a few ps. VASP, in r²SCAN+rVV10 without spin, then relaxed each glass's atoms and volume at 0 K. Springs kept the hot anions from pairing. So fast a quench leaves more disorder than a real glass has, and the composition may really crystallise or unmix.", "cell": "Number 2 of 6. One cell's values scatter about the glass's.", "atoms_in_the_cell": {"Al": 25, "N": 29, "O": 30, "Si": 18}, "structure": {"method": "A learned potential's quench, last relaxed in r²SCAN+rVV10 by our DFT code.", "cubic_cell_side_angstrom": 10.4, "positions_angstrom": {"Al": [[9.47, 4.8, 4.83], [2.0, 9.37, 4.39], [3.17, 2.58, 0.44], [10.14, 7.58, 6.38], [3.02, 2.0, 7.86], [6.65, 3.9, 4.29], [5.91, 1.32, 6.13], [4.85, 5.47, 1.9], [3.5, 5.02, 8.73], [1.42, 6.79, 4.2], [8.6, 0.18, 7.41], [5.13, 7.13, 7.52], [3.5, 8.47, 2.23], [1.09, 6.55, 9.63], [10.39, 1.85, 3.52], [8.49, 3.1, 2.13], [8.45, 2.79, 9.48], [7.23, 8.75, 6.01], [2.25, 10.2, 0.0], [0.46, 8.44, 1.58], [6.66, 7.89, 1.17], [8.33, 0.03, 2.13], [5.42, 0.25, 0.68], [7.51, 5.36, 0.04], [0.51, 0.91, 6.19]], "N": [[6.75, 3.11, 6.13], [4.81, 7.24, 1.48], [1.59, 8.18, 5.78], [9.37, 4.1, 6.55], [4.85, 2.01, 0.69], [0.26, 5.0, 8.88], [7.46, 7.13, 10.13], [6.75, 2.95, 2.77], [0.38, 9.9, 0.09], [2.78, 5.97, 10.09], [4.51, 1.16, 7.23], [9.56, 1.47, 1.87], [3.41, 4.42, 2.44], [9.04, 8.86, 5.66], [5.43, 5.34, 3.78], [1.72, 8.21, 2.94], [0.09, 6.93, 0.69], [1.02, 4.09, 0.96], [1.5, 2.92, 3.68], [0.5, 0.22, 4.46], [1.95, 1.36, 0.94], [7.73, 4.43, 8.7], [10.21, 2.32, 9.68], [8.76, 4.67, 1.2], [8.97, 6.76, 7.62], [3.01, 8.69, 0.42], [8.76, 9.25, 8.68], [1.13, 8.02, 8.4], [2.55, 3.29, 9.13]], "O": [[6.3, 7.76, 4.96], [3.87, 3.37, 4.99], [1.94, 2.01, 6.29], [3.26, 6.39, 7.35], [7.44, 2.38, 0.42], [8.1, 1.86, 8.03], [7.03, 0.03, 6.55], [2.77, 0.37, 8.77], [10.36, 6.29, 5.13], [5.23, 9.98, 9.47], [6.94, 9.76, 1.24], [3.89, 8.75, 7.43], [0.67, 5.42, 2.93], [5.98, 5.73, 6.78], [4.93, 6.97, 9.22], [5.93, 4.6, 0.76], [9.29, 3.3, 3.81], [5.61, 0.81, 4.49], [2.77, 5.8, 4.66], [9.26, 1.5, 6.0], [9.51, 9.09, 2.64], [8.16, 0.28, 3.85], [0.19, 0.14, 7.7], [6.65, 8.1, 7.58], [7.79, 5.36, 4.48], [4.51, 10.13, 2.18], [3.06, 0.84, 4.25], [4.92, 4.01, 8.3], [7.26, 7.13, 2.63], [3.84, 8.98, 4.15]], "Si": [[4.28, 10.22, 8.21], [9.25, 5.14, 7.92], [3.83, 7.27, 10.38], [1.73, 4.14, 2.49], [0.04, 9.32, 8.88], [4.45, 0.04, 3.79], [7.94, 7.75, 8.64], [0.9, 3.64, 9.68], [0.27, 1.25, 0.56], [8.41, 2.75, 6.62], [6.7, 6.54, 4.0], [2.62, 2.34, 4.76], [2.41, 7.84, 7.22], [9.39, 9.71, 4.25], [10.26, 5.42, 1.35], [6.1, 2.96, 1.23], [6.3, 4.35, 7.52], [3.84, 4.79, 4.1]]}}, "density": {"method": "The volume that VASP's r²SCAN+rVV10 gave after the learned potential's quench.", "known_error": "It was 4% from the measured density (root mean square) in 45 oxide glasses and dense films.", "g_per_cm3": 3.05}, "thermal_conductivity": {"method": "Calculated by the harmonic theory of Allen and Feldman, in r²SCAN+rVV10 without spin, by our plane-wave PAW DFT code. That relaxed the cell's atoms again at its volume, to 0.003 eV/Å, and found its force constants by perturbation theory, at 500 eV and Γ. They were interpolated to 4×4×4 wavevectors, with the long-ranged forces of the Born charges. A mode's diffusivity sums its couplings to the others by the heat flux, and we gave that sum's delta function a Gaussian's standard deviation of 1.6 meV, which is four spacings of the lower half of the modes. The modes have Bose–Einstein statistics, and the structure is frozen at every temperature. Anharmonicity, the long free paths of sound waves, any electrons' heat and a film's interfaces are left out.", "known_error": "It usually reads low, and it failed its check on films. For about 55 bulk oxide glasses at room temperature, it gave a median 0.8 of the measured value, and 0.65 to 1.1 for eight in ten. About a quarter of those were measured as diffusivities, which we multiplied by our own heat capacities. For 19 oxide and nitride films the median was 0.8 too, but that range was 0.5 to 1.6, and it predicted the changes between one laboratory's films no better than assuming none. In–Zn and In–Ga–Zn oxides read 0.45 to 0.75, and no oxide of Hf or Zr could be checked. Other temperatures are nearly unchecked, and the cold values can be much lower still, as Si₃N₄'s was at 100 K.", "at_300_k_w_per_m_k": 1.35, "along_x_y_and_z_at_300_k_w_per_m_k": [1.38, 1.4, 1.28], "by_temperature_w_per_m_k": {"100 K": 0.526, "150 K": 0.827, "200 K": 1.06, "250 K": 1.23, "300 K": 1.35, "400 K": 1.52, "500 K": 1.62, "600 K": 1.68}}, "dielectric_response": {"method": "Perturbation theory in r²SCAN+rVV10 by our DFT code, on a shifted 2×2×2 mesh, with the ions' part from the harmonic modes at Γ. One soft mode can dominate that part in a cell.", "known_error": "These weren't themselves checked against measurements. In 356 oxide cells both constants were a median 2% above those of a method in VASP, whose static constant erred by about 25% against measured oxides. That one was 1.6 to 1.8 times too high for five of nine films with much La or Zr, and only 0.4 to 0.6 of the four highest measured constants, those of Nb₂O₅, SrTa₂O₆, LaLuO₃ and a bismuth borate.", "electronic_dielectric_constant": 3.44, "static_dielectric_constant": 11.6, "mean_born_charges_e": {"Al": 2.78, "N": -2.31, "O": -1.95, "Si": 3.1}}, "run_times": ["r²SCAN+rVV10 relaxation, perturbation theory with a field and Allen–Feldman sums in our DFT code (102 atoms): 351 s on 16 vCPUs (AMD EPYC)."]}